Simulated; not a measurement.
{"formula": "NH4CH2NS2", "space_group": "Cc", "property": "refractive index and optical absorption", "method": {"name": "r²SCAN+rVV10 by independent particles, moved to HSE06's gap, without excitons, local fields, phonons or spin–orbit coupling", "program": "dft", "known_error": "In our tests on three crystals of molecules or rare-gas atoms the refractive index was 6 to 9% too high, partly because their relaxed cells are denser than the measured ones."}, "notes": ["Local fields, which are strong in a molecule or a molecular ion, would lower the index most along its bonds, and can halve the birefringence.", "The onsets rest on HSE06's gap, which is too narrow in such crystals, and leave out excitons, which lower a real edge and so take back much of that error, or reverse it. In our two tests, that gap lay 0.3 and 0.4 eV above the measured edge of absorption.", "Coordinates of k are in the reciprocal axes of the conventional cell.", "The remaining notes are on the crystal's structure and ground state.", "In a crystal of molecules, the gap in r²SCAN+rVV10 was typically 35 to 45% narrower than by G₀W₀ in our tests."], "structure": {"cell": {"a": 14.846, "b": 9.287, "c": 9.267, "beta": 130.15}, "sites": [["C", "4a", 0, 0.1968, 0], ["C", "4a", 0.085, 0.2559, 0.5474], ["H", "4a", 0.0195, 0.0547, 0.4414], ["H", "4a", 0.0766, 0.1746, 0.2774], ["H", "4a", 0.1713, 0.1577, 0.227], ["H", "4a", 0.1966, 0.4925, 0.0414], ["H", "4a", 0.1976, 0.4264, 0.8738], ["H", "4a", 0.2846, 0.0939, 0.951], ["H", "4a", 0.2933, 0.4444, 0.5151], ["H", "4a", 0.2908, -0.0123, 0.6211], ["H", "4a", 0.3127, 0.3912, 0.1056], ["H", "4a", 0.3792, 0.0405, 0.5791], ["H", "4a", 0.402, 0.1224, 0.1793], ["H", "4a", 0.4133, 0.3105, 0.8588], ["N", "4a", -0.0006, 0.1592, 0.4414], ["N", "4a", 0.0892, 0.1721, 0.1824], ["N", "4a", 0.2504, 0.4655, 0.0103], ["N", "4a", 0.339, 0.0474, 0.0837], ["S", "4a", 0.0263, 0.1884, 0.8455], ["S", "4a", 0.0496, 0.4323, 0.5385], ["S", "4a", 0.2283, 0.196, 0.6839], ["S", "4a", 0.3633, 0.27, 0.4301]], "relaxed_in": "r²SCAN+rVV10", "starting_structure": "a calculated one from the Materials Project"}, "values": {"refractive_index_at_long_wavelengths": 1.88, "electronic_permittivity": 3.53, "refractive_index_at_589_nm": 1.94, "refractive_index_at_589_nm_by_polarisation": {"at 19° from c": 1.88, "along b": 1.9, "at 21° from a": 2.04}, "birefringence_at_long_wavelengths": 0.132, "birefringence_at_589_nm": 0.153, "abbe_number": 19, "onset_of_direct_absorption_at_1_per_μm_eV": 3.93, "onset_above_band_gap_eV": 0.2, "onset_of_direct_absorption_at_10_per_μm_eV": 4.19, "direct_absorption_at_589_nm_per_μm": 0, "efficiency_of_an_ideal_solar_cell_0.5_μm_thick_by_direct_absorption_percent": 0.1}, "ground_state": {"method": "r²SCAN+rVV10", "program": "dft", "energy_above_hull_meV_per_atom": 35, "magnetic_order": "none"}, "notes_on_the_results": {"notes": ["Every transition is moved up by 0.83 eV, which makes the least direct gap 3.91 eV, as in HSE06. The band gap in HSE06 is 3.73 eV, and without phonons nothing is absorbed between the two.", "The transition across r²SCAN+rVV10's least direct gap, at the zone-boundary point k = (1, 0, 0), is weak: its Kane energy 2|p|²/m is 0.08 eV, as a mean over polarisations. That is summed over the 2 transitions within about 0.03 eV of the lowest. The first transition at that point whose mean Kane energy is 1 eV or more lies 0.61 eV higher.", "Some polarisation reaches 1 per μm at 3.91 eV, and at 4.01 eV all of them do, a spread of 0.09 eV. The first polarisation lies along b and the last at 17° from c, 90° apart.", "Up to 11 eV, the mean ε₂, smoothed by 0.1 eV, has peaks of 5.0 at 4.9 eV and 4.7 at 10.1 eV.", "The remaining notes are on the crystal's structure and ground state.", "Another structure of this formula, one from the Materials Project in space group Pca2_1, lies 8 meV per atom below the crystal."]}, "run_times": {"this_property": ["HSE06 single point with band energies (44 atoms, 3×3×3 k-mesh, bands at 6 k-points): 87 s on 16 vCPUs (Intel Xeon).", "r²SCAN+rVV10 single point with independent-particle optics (44 atoms, 36 k-points, 178 bands, k·p interpolation between the k-points): 45 s on 16 vCPUs (Intel Xeon).", "r²SCAN+rVV10 single point with independent-particle optics (44 atoms, 36 k-points, 1 k-point for the optics, 64 empty bands): 33 s on 16 vCPUs (Intel Xeon).", "Together these used 44 vCPU-minutes."]}}